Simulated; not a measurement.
{"formula": "NaLiHgSe2", "space_group": "C2/m", "property": "spin–orbit splittings at the band edges", "method": {"name": "r²SCAN with spin–orbit coupling", "program": "dft", "known_error": "In our tests on 11 semiconductors with no atom heavier than tellurium, r²SCAN's split-off energies were typically 5% under the measured ones (in Carrier and Wei, arXiv:cond-mat/0403409), while its gaps are usually too narrow, and its spin splittings have had only one test against measurement (Sakano et al., arXiv:1205.3005)."}, "notes": ["The bands, and so the gap, were made self-consistent with spin–orbit coupling, with no atom moved.", "The crystal has an inversion, which with time reversal keeps every level twofold, so no band's spins are split.", "The remaining notes are on the crystal's structure and ground state.", "Without spin–orbit coupling, a narrow gap in r²SCAN+rVV10 of a compound of Sb, Te, Hg or Tl can be too wide as well as too narrow."], "structure": {"cell": {"a": 14.008, "b": 4.203, "c": 8.316, "beta": 97.72}, "sites": [["Na", "4i", 0.2107, 0, 0.1935], ["Li", "4i", 0.1584, 0, 0.5659], ["Hg", "4i", 0.4775, 0, 0.2377], ["Se", "4i", 0.1278, 0, 0.8611], ["Se", "4i", 0.3563, 0, 0.5977]], "relaxed_in": "r²SCAN+rVV10", "starting_structure": "a calculated one from the Alexandria database"}, "values": {"r²SCAN_gap_without_the_coupling_eV": 1.04, "r²SCAN_gap_with_the_coupling_eV": 1.01, "valence_top_at": "Γ", "conduction_bottom_at": "Γ", "valence_spin_splitting_meV": 0, "valence_spin_splitting_coefficient_α_eV_Å": 0, "conduction_spin_splitting_meV": 0, "conduction_spin_splitting_coefficient_α_eV_Å": 0}, "ground_state": {"method": "r²SCAN+rVV10", "program": "dft", "energy_above_hull_meV_per_atom": 37, "magnetic_order": "none"}, "notes_on_the_results": {"notes": ["Without the coupling, neither edge is a threefold level that lies clear of the other bands, so no split-off energy is given."]}, "run_times": {"this_property": ["r²SCAN single point, 2 runs (10 atoms): 14 s (48 k-points) and 33 s (200 k-points) on 4 vCPUs (Intel Xeon).", "r²SCAN single point with band energies (10 atoms, 48 k-points, bands at 85 k-points): 14 s on 16 vCPUs (Intel Xeon).", "r²SCAN single point with band energies (10 atoms, 48 k-points, bands at 5 k-points): 14 s on 4 vCPUs (Intel Xeon).", "r²SCAN+SOC single point with band energies (10 atoms, 48 k-points, with a search for the band edges over many further k-points): 15 s on 16 vCPUs (Intel Xeon).", "Together these used 12 vCPU-minutes."]}}